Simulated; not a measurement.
{"fragment": "Mo(N(CH3)2)", "formula": "MoC2H6N", "face": "Mo₅Si₃(110)", "about": "Part of a network of reactions for the thermal atomic layer deposition of Mo5Si3 on itself. The slab was cut from the crystal at rev-vdW-DF2's lattice (a = 9.661, c = 4.905 Å), and is 6.8 Å thick, with its lowest 39% of atoms held and Si outermost. In rev-vdW-DF2 it had the lowest surface energy of 18 endings of 3 low-index faces that aren't polar, each in its smallest cell, at chemical potentials midway between those of the film's equilibria with its two neighbouring solids. In rev-vdW-DF2's tests of this slab with Cl, CO and an adatom, a finer k-mesh than the energies' moved an energy of adsorption by up to 0.01 eV (0.7%), a wider cell (where the site was the same) by 0.010 eV (0.5%), and more held layers by 0.11 eV (5.8%), where the percentages are of those energies' mean size.", "method": "Plane-wave PAW DFT. rev-vdW-DF2 made the structures and vibrations, from starts that learned potentials proposed, and r²SCAN+rVV10, optB88-vdW and RPBE are single points on those structures. optB88-vdW is close kin to rev-vdW-DF2, so their agreement shows little, and RPBE has no dispersion, so it binds large fragments too weakly. A star marks what is adsorbed. Each fragment is alone in its cell on a clean face, where a film that grows is crowded and rough. Energies are electronic, with no zero-point energy unless they say so. The slab is Mo30Si24, with its lowest 21 atoms held, in a cell of 1.01 nm² by 25 Å, with a dipole correction. Its k-mesh is 2×2 shifted for structures and 3×3 for energies, which are extrapolated from a Gaussian smearing of 0.2 eV. Each energy had a search for lower electronic states. rev-vdW-DF2's also tested for a magnet, and the other methods have spin only where it found one. Free molecules and solids were relaxed in rev-vdW-DF2 too, in cells and meshes of their own, and each method has one cutoff for them and the slab. Atoms count as bonded within 1.22 times the sum of their covalent radii plus 0.1 Å, and hollows of different stacking aren't told apart. Wavenumbers are with the slab held still, so by the reduced mass the stretch of a bond to one of its atoms is too low, by up to about half where that atom is much the lighter.", "search": "The learned potential PET-MAD relaxed 112 starts, which were made by docking it at random sites. It then tried 64 changes to the lowest. Another learned potential relaxed 144 more starts. DFT relaxed 5 of the proposed structures.", "known_errors": ["Against 9 binding energies of H, O and small molecules on Ru, Rh and Ir, derived from measurements, the mean absolute error was 0.33 eV (29% of the mean size) in rev-vdW-DF2, 0.49 (43%) in r²SCAN+rVV10, 0.33 (29%) in optB88-vdW and 0.29 (25%) in RPBE. In rev-vdW-DF2, all of them were too strong. RPBE's error is mostly that of NH₃ and two alkanes, which it binds too weakly or not at all. In rev-vdW-DF2, 7 differences between them of over 0.2 eV (0.61 on average) were 25% off, and 100% had the right sign. So rev-vdW-DF2 missed our pass mark (0.2 eV and 25%, with differences under 50% off and 85% right in sign). Trends between faces are barely tested. No measured case had a halogen, a precursor or a large ligand, or was on Mo or a compound.", "In all 26 whole reactions that were checked against tabulated enthalpies (of metal halides, carbonyls and RuO₄), all four methods put the way from the gaseous precursor to the film too far uphill, by a mean 1.6 to 1.9 eV a molecule (47% to 57% of the mean size). Their spread doesn't show this error, and how it's shared among the steps is unknown.", "A random 75 early fragments were searched again, about three times as hard and from another seed. In rev-vdW-DF2 that found a state over 0.1 eV lower (3% of a mean formation energy) in 6 of them, by at most 0.8 eV. The larger ones among them had had about 50 to 65 starts on PET-MAD, where later ones have 112."], "first_starts_that_became_something_else_on_PET-MAD": {"Mo* + N(CH3)2*": 5}, "formation_energy_eV": {"reaction": "Mo(solid) + 2 CH4(g) + NH3(g) → Mo(N(CH3)2)* + 2.5 H2(g)", "rev-vdW-DF2": 1.81, "r²SCAN+rVV10": 1.95, "optB88-vdW": 1.71, "RPBE": 2.43, "range": "0.72 eV, 36% of their mean size (0.24 eV without RPBE)", "signs": "agree"}, "in_rev-vdW-DF2": {"bonded": "Mo to 3 Mo and 3 Si", "bonds_to_the_slab_Å": {"Mo1–Si(s)": [2.39, 2.45, 2.45], "Mo1–Mo(s)": [3.07, 3.07, 3.08]}, "own_bonds_Å": {"Mo1–N6": 1.93, "C2–N6": 1.45, "N6–C7": 1.46}, "bader_charge_e": 0.26, "bader_charges_e": {"Mo1": 0.59, "C2": 0.33, "N6": -1.07, "C7": 0.33}, "work_function_eV": {"clean": 4.92, "with_it": 4.15}, "d_band_centre_of_the_bonded_atoms_when_clean_eV": -0.35, "largest_move_of_a_slab_atom_Å": 0.1, "wavenumbers_cm-1": "39 56 68 118 123 156 207 227 234 294 295 556 928 1029 1047 1093 1137 1234 1382 1404 1410 1424 1427 1448 2883 2887 2932 2937 2993 2995", "structure_Å": "Mo1 0.00 0.00 0.85; C2 -1.37 -1.50 3.07; H3 -1.82 -1.96 2.18; H4 -0.87 -2.28 3.66; H5 -2.18 -1.06 3.68; N6 -0.42 -0.47 2.68; C7 0.22 0.21 3.80; H8 -0.54 0.71 4.43; H9 0.92 0.97 3.43; H10 0.78 -0.51 4.42; Mo(s) 0.63 0.69 -2.08; Si(s) -1.06 -1.13 -0.97; Mo(s) -1.91 1.54 -0.99; Mo(s) 1.68 -1.79 -0.99; Si(s) 2.24 0.62 0.06; Si(s) 0.44 2.28 0.06"}, "run_times": ["a search for a fragment's poses with the learned potential PET-MAD (64 atoms): 627 s on 16 vCPUs (Intel Xeon).", "relaxations with a learned potential, and not DFT (64 atoms): 47 s on one shared H100.", "rev-vdW-DF2 relaxation of a slab, 6 runs (54 to 64 atoms): 20 to 331 s each on 16 vCPUs (AMD EPYC, Intel Xeon).", "rev-vdW-DF2 single point on a slab, with a search for lower electronic states, 3 runs (54 to 64 atoms): 17 to 371 s each on 16 vCPUs (AMD EPYC, Intel Xeon).", "r²SCAN+rVV10 single point on a slab, with a search for lower electronic states, 2 runs (54 to 64 atoms): 51 to 145 s each on 16 vCPUs (AMD EPYC).", "optB88-vdW single point on a slab, with a search for lower electronic states, 2 runs (54 to 64 atoms): 41 to 135 s each on 16 vCPUs (Intel Xeon).", "RPBE single point on a slab, with a search for lower electronic states, 2 runs (54 to 64 atoms): 41 to 79 s each on 16 vCPUs (Intel Xeon).", "rev-vdW-DF2 force constants of an adsorbate by finite differences in the DFT code, 2 runs (64 atoms): 349 to 896 s each on 16 vCPUs (AMD EPYC, Intel Xeon)."]}